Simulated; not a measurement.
{"formula": "NbNiRh", "space_group": "Amm2", "property": "Bader charges", "method": {"name": "r²SCAN, with Bader's analysis of the density", "program": "our DFT code", "known_error": "In our tests on over 100 crystals, our DFT code's and VASP's mean charges of an element differed by 0.01 e in the median, and by about 0.3 e at most, in perchlorates, where our DFT code's match a calculation with all the electrons."}, "notes": ["Sites are numbered by element in the order of the structure's list, and are given only where an element's atoms differ by 0.05 e or more.", "A Bader charge is not an oxidation state: in a salt it's usually smaller, and in an alloy it also counts how the atoms share the space.", "Our own script averages the atoms' charges, and gives any maximum of the density on a bond between two like atoms of a non-metal or metalloid to those atoms.", "Electrons between the atoms, as in an electride, count as an atom's unless the density has a maximum there."], "structure": {"cell": {"a": 4.246, "b": 2.994, "c": 13.26}, "sites": [["Nb", "2a", 0, 0, 0], ["Nb", "2b", 0.5, 0, 0.2147], ["Ni", "2a", 0, 0, 0.3415], ["Ni", "2b", 0.5, 0, 0.5485], ["Rh", "2a", 0, 0, 0.6698], ["Rh", "2b", 0.5, 0, 0.8788]], "relaxed_in": "r²SCAN", "starting_structure": "a calculated one from the Alexandria database"}, "values": {"mean_charges_e": {"Nb": 1.27, "Ni": -0.4, "Rh": -0.86}, "charges_of_unlike_sites_e": {"Nb1": 1.24, "Nb2": 1.3, "Ni1": -0.27, "Ni2": -0.54, "Rh1": -1.02, "Rh2": -0.71}, "mean_basin_volumes_Å3": {"Nb": 12.8, "Ni": 12.6, "Rh": 16.8}}, "ground_state": {"method": "r²SCAN", "program": "our DFT code", "energy_above_hull_meV_per_atom": 51, "magnetic_order": "none"}, "run_times": {"this_property": ["Our DFT code, r²SCAN single point with Bader charges (6 atoms, 1,080 k-points): 1.9 min on 4 vCPUs (Intel Xeon)."]}}